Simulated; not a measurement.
{"formula": "ZrTiIr2", "space_group": "Cmcm", "property": "optical response and colour of a metal", "method": {"name": "r²SCAN", "program": "dft", "known_error": "In our tests on 21 metals, its reflectance near 633 nm missed the measured one by 4 percentage points in the median, but by 19 to 28 in copper, TiN and AuAl₂, and in an earlier test by 38 in VN."}, "notes": ["The spectrum is that of independent particles, without local fields or spin–orbit coupling. The free electrons' damping isn't calculated, but taken as 0.1 eV. The transitions between bands are smeared by 0.1 eV, and their lifetimes, which would smooth peaks and dips, are left out.", "A reflectance is a flat surface's at normal incidence, and the colour is that of its mirror reflection in daylight. They and ε are means over polarisations. The film is free-standing and has that mean ε, and the sunlight is AM1.5G. The sphere is far smaller than the wavelength, and a value for a range is a mean over photon energy. The dip is the lowest clear local minimum from 390 to 750 nm, and its place is only rough.", "The lowest plasmon is taken as the first energy at which ε₁ rises through zero with an ε₂ under 2, or under 5 if that zero is sharp. The strongest peak of energy loss can lie far higher. Over 8 eV ε₁ often grazes zero, so the plasmon can be many eV wide, and another zero could have counted. Its energy hasn't been tested against measurement."], "structure": {"cell": {"a": 3.181, "b": 19.204, "c": 4.366}, "sites": [["Zr", "4c", 0, 0.1927, 0.25], ["Ti", "4c", 0, 0.9431, 0.25], ["Ir", "4c", 0, 0.3375, 0.25], ["Ir", "4c", 0, 0.5542, 0.25]], "relaxed_in": "r²SCAN", "starting_structure": "a guess, made by putting other elements into another crystal's structure, and relaxing or resizing it with learned potentials"}, "values": {"unscreened_plasma_energy_of_free_electrons_eV": 3.09, "least_unscreened_plasma_energy_over_polarisations_eV": 1.57, "polarisation_of_plasmon_and_onset": "along a", "lowest_plasmon_eV": 13.38, "interband_onset_eV": null, "reflectance_percent": {"450 nm": 51, "550 nm": 51, "633 nm": 52, "650 nm": 52}, "permittivity_at_633_nm": {"ε1": 11, "ε2": 24}, "dip_in_reflectance": {"wavelength_nm": 450, "reflectance_percent": 51}, "interband_ε2": {"0.5 eV": 33, "0.75 eV": 23, "1 eV": 28, "1.25 eV": 29, "1.5 eV": 29, "2 eV": 24, "3 eV": 23, "5 eV": 15}, "colour_CIELAB": {"L*": 77, "a*": -1, "b*": 0, "C*": 1}, "sunlight_absorbed_by_an_opaque_piece_percent": 45, "daylight_through_a_10_nm_film_percent": 18, "width_of_hyperbolic_range_eV": 0.0, "absorption_of_a_small_sphere_in_water_um2_per_um3": {"400 to 700 nm": 8.8, "700 to 1350 nm": 3.5}, "mean_interband_ε2_from_800_to_2500_nm": 27}, "ground_state": {"method": "r²SCAN", "program": "dft", "energy_above_hull_meV_per_atom": 0, "magnetic_order": "none"}, "notes_on_the_results": {"notes": ["The free electrons' plasma energy is 3.09 eV (4.2 along a, 1.6 along b and 2.9 along c). The plasmon is given for light polarised along a, where the crystal conducts best. That polarisation's ε₁ first rises through zero at 0.80 eV, but with an ε₂ of 33 that is too damped to count as a plasmon. The lowest zero that is sharp, or has little loss, is the plasmon at 13.38 eV.", "Up to 8 eV, the mean ε₂ of the transitions between bands has a local peak of 29 at 1.2 eV. For light polarised along a, the ε₂ of the transitions between bands is already over 1 at 0.3 eV, the lowest energy that is looked at, so no onset is given. A clear window, in which it stays under 1 just above the plasmon, is looked for only where the plasmon lies under 5 eV.", "At 633 nm, depending on the polarisation, it reflects 48% along a, 50% along b and 58% along c, a contrast of 10 points.", "The absorption of a small sphere of it in water has no strong, clear peak between 0.5 and 5 eV, but rises to 35 μm² per μm³ by 5 eV. The sphere's plasmon needs ε₁ near −3.5 and a small ε₂.", "From 3.60 eV to 4.20 eV, ε₁ is negative for one polarisation and positive for another, and that is the widest of several such stretches. But to count as hyperbolic it has to be larger in size than ε₂ in both, and no such range is 0.05 eV wide. Within that stretch it comes nearest at 3.91 eV, where ε is 0.66 + 21i along a, 2.3 + 23i along b and −2.1 + 20i along c."]}, "run_times": {"this_property": ["r²SCAN single point with independent-particle optics (8 atoms, 450 k-points, 225-point k-mesh for the optics, 141 bands, k·p interpolation between the k-points): 1.7 min on 4 vCPUs (AMD EPYC)."]}}